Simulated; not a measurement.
{"material": "amorphous AlYO₃ on 4H-SiC", "family": "amorphous insulators on GaN and silicon carbide", "design": {"channel": "4H-SiC", "host": "Y", "guest": "Al", "share": 0.5, "nitrogen": 0}, "what": "one periodic stack of amorphous AlYO₃ and 4H-SiC(0001), with two interfaces", "formula": "Al20Y20C120H24O72Si120", "method": "Quenched from the melt with the learned potential PET-MAD, and partly relaxed in r²SCAN with the channel's inner planes held. The barriers use this stack's line-up, HSE06 edges for the channel, and dielectric-dependent PBE0 edges for the vibrating glass. The channel is two mirrored halves, whose backs are capped with hydrogen and face each other across a gap.", "check_against_measurements": {"summary": "Barriers for holes were compared with 18 photoemission values from three groups, mostly of simple oxides on GaN. A change of insulator within one group's values was 0.63 eV off, against 1.03 eV for predicting no change, but among the metal oxides alone it was hardly better than predicting no change. Barriers for electrons failed the same check (1.6 eV off, no better than no change), and oxynitrides, the interface's own dipole and the other properties are unchecked.", "properties": {"barrier for holes": {"bar": "missed, with an error in a change of 0.63 eV, where 0.5 was allowed and predicting no change gives 1.03", "least_change_taken_as_resolved": "0.65 eV"}}, "failed": {"barrier for electrons": "an error in a change of 1.63 eV, against a bar of 0.50 and 1.60 for predicting no change"}}, "known_limit": "Against 12 measured cases on GaN and SiC, ten of this method's conduction edges were within about 0.8 eV, as often high as low. MgO's was about 3 eV too low, and that of an oxide of Al and Ti 1.5 eV too high. So a change in the barrier for electrons between insulators was no better than predicting none.", "caveats": ["By our own rule, a cell is partly crystallised if its cations' strongest Bragg peak is over half a perfect crystal's. Glassy ones have 0.15 to 0.4 of it, and some lie between.", "The hybrid's gaps of these glasses can miss those of real films by about 2 eV either way. Silica's is 9.9 eV against a measured 8.9 (Afanas'ev and Stesmans, 2000), and MgO's barriers on GaN are 2.3 eV for holes and 0.1 for electrons, against a measured 1.2 and 2.8 (Supardan and colleagues, 2019)."], "against_photoemission": "This very pair wasn't compared. In the check's Al₂O₃ on 4H-SiC, the insulator's conduction edge over the channel's valence edge is 0.82 eV below one group's measured value, and the barrier for holes is 0.71 eV above one group's measured value. In the check's Al₂Hf₂O₇ on 4H-SiC, the insulator's conduction edge over the channel's valence edge is 0.24 eV below one group's measured value, and the barrier for holes is 1.01 eV above one group's measured value. This design may miss by another amount.", "quench_ps": 13.8, "partly_crystallised": false, "strongest_bragg_peak_of_the_cations": 0.248, "barriers_ev": {"electrons": 0.756, "holes": 2.525}, "r2scan_gap_at_one_k_point_ev": 2.8, "largest_force_left_ev_angstrom": 0.05, "structure_from_learned_potential": {"lattice_angstrom": [[9.228, 5.328, 0.0], [-9.228, 5.328, 0.0], [0.0, 0.0, 44.641]], "sites_fractional": [["Si", 0.0056, 0.5027, 0.6163], ["Si", 0.1683, 0.8425, 0.6123], ["Si", 0.9994, 0.0048, 0.6107], ["Si", 0.1718, 0.3377, 0.6141], ["Si", 0.3425, 0.6701, 0.6151], ["Si", 0.336, 0.1702, 0.6138], ["Si", 0.5048, 0.5046, 0.6148], ["Si", 0.6715, 0.8393, 0.6149], ["Si", 0.4987, 0.9992, 0.6143], ["Si", 0.6685, 0.336, 0.616], ["Si", 0.8378, 0.6738, 0.6134], ["Si", 0.8365, 0.1689, 0.6144], ["C", 0.171, 0.6713, 0.6019], ["C", 0.336, 0.0045, 0.5993], ["C", 0.169, 0.1704, 0.5992], ["C", 0.3379, 0.5032, 0.5999], ["C", 0.504, 0.836, 0.6], ["C", 0.5045, 0.3377, 0.6004], ["C", 0.6695, 0.6705, 0.6006], ["C", 0.8334, 0.0043, 0.5988], ["C", 0.6688, 0.1694, 0.6013], ["C", 0.8376, 0.5033, 0.6018], ["C", 0.0011, 0.8377, 0.5982], ["C", 0.0032, 0.3368, 0.601], ["Si", 0.1674, 0.667, 0.5583], ["Si", 0.334, 0.0009, 0.5573], ["Si", 0.1674, 0.1677, 0.5572], ["Si", 0.3343, 0.5006, 0.5577], ["Si", 0.5007, 0.8336, 0.5578], ["Si", 0.501, 0.3342, 0.5579], ["Si", 0.6665, 0.6671, 0.5578], ["Si", 0.8325, 0.0007, 0.557], ["Si", 0.6669, 0.1671, 0.5582], ["Si", 0.834, 0.5001, 0.5583], ["Si", 1.0, 0.8337, 0.5566], ["Si", 0.0004, 0.334, 0.558], ["C", 0.1667, 0.5, 0.5435], ["C", 0.3333, 0.8333, 0.5435], ["C", 0.1667, 1.0, 0.5435], ["C", 0.3333, 0.3333, 0.5435], ["C", 0.5, 0.6667, 0.5435], ["C", 0.5, 0.1667, 0.5435], ["C", 0.6667, 0.5, 0.5435], ["C", 0.8333, 0.8333, 0.5435], ["C", 0.6667, 1.0, 0.5435], ["C", 0.8333, 0.3333, 0.5435], ["C", 0.0, 0.6667, 0.5435], ["C", 0.0, 0.1667, 0.5435], ["Si", 0.1667, 0.5, 0.5011], ["Si", 0.3333, 0.8333, 0.5011], ["Si", 0.1667, 1.0, 0.5011], ["Si", 0.3333, 0.3333, 0.5011], ["Si", 0.5, 0.6667, 0.5011], ["Si", 0.5, 0.1667, 0.5011], ["Si", 0.6667, 0.5, 0.5011], ["Si", 0.8333, 0.8333, 0.5011], ["Si", 0.6667, 1.0, 0.5011], ["Si", 0.8333, 0.3333, 0.5011], ["Si", 0.0, 0.6667, 0.5011], ["Si", 0.0, 0.1667, 0.5011], ["C", 0.1667, 0.6667, 0.4869], ["C", 0.3333, 0.0, 0.4869], ["C", 0.1667, 0.1667, 0.4869], ["C", 0.3333, 0.5, 0.4869], ["C", 0.5, 0.8333, 0.4869], ["C", 0.5, 0.3333, 0.4869], ["C", 0.6667, 0.6667, 0.4869], ["C", 0.8333, 0.0, 0.4869], ["C", 0.6667, 0.1667, 0.4869], ["C", 0.8333, 0.5, 0.4869], ["C", 0.0, 0.8333, 0.4869], ["C", 0.0, 0.3333, 0.4869], ["Si", 0.1667, 0.6667, 0.4447], ["Si", 0.3333, 0.0, 0.4447], ["Si", 0.1667, 0.1667, 0.4447], ["Si", 0.3333, 0.5, 0.4447], ["Si", 0.5, 0.8333, 0.4447], ["Si", 0.5, 0.3333, 0.4447], ["Si", 0.6667, 0.6667, 0.4447], ["Si", 0.8333, 0.0, 0.4447], ["Si", 0.6667, 0.1667, 0.4447], ["Si", 0.8333, 0.5, 0.4447], ["Si", 0.0, 0.8333, 0.4447], ["Si", 0.0, 0.3333, 0.4447], ["C", 1.0, 0.5, 0.4307], ["C", 0.1667, 0.8333, 0.4307], ["C", 0.0, 0.0, 0.4307], ["C", 0.1667, 0.3333, 0.4307], ["C", 0.3333, 0.6667, 0.4307], ["C", 0.3333, 0.1667, 0.4307], ["C", 0.5, 0.5, 0.4307], ["C", 0.6667, 0.8333, 0.4307], ["C", 0.5, 1.0, 0.4307], ["C", 0.6667, 0.3333, 0.4307], ["C", 0.8333, 0.6667, 0.4307], ["C", 0.8333, 0.1667, 0.4307], ["Si", 1.0, 0.5, 0.3883], ["Si", 0.1667, 0.8333, 0.3883], ["Si", 0.0, 0.0, 0.3883], ["Si", 0.1667, 0.3333, 0.3883], ["Si", 0.3333, 0.6667, 0.3883], ["Si", 0.3333, 0.1667, 0.3883], ["Si", 0.5, 0.5, 0.3883], ["Si", 0.6667, 0.8333, 0.3883], ["Si", 0.5, 1.0, 0.3883], ["Si", 0.6667, 0.3333, 0.3883], ["Si", 0.8333, 0.6667, 0.3883], ["Si", 0.8333, 0.1667, 0.3883], ["C", 0.1667, 0.6667, 0.3741], ["C", 0.3333, 0.0, 0.3741], ["C", 0.1667, 0.1667, 0.3741], ["C", 0.3333, 0.5, 0.3741], ["C", 0.5, 0.8333, 0.3741], ["C", 0.5, 0.3333, 0.3741], ["C", 0.6667, 0.6667, 0.3741], ["C", 0.8333, 0.0, 0.3741], ["C", 0.6667, 0.1667, 0.3741], ["C", 0.8333, 0.5, 0.3741], ["C", 0.0, 0.8333, 0.3741], ["C", 0.0, 0.3333, 0.3741], ["H", 0.1667, 0.6667, 0.3502], ["H", 0.3333, 0.0, 0.3502], ["H", 0.1667, 0.1667, 0.3502], ["H", 0.3333, 0.5, 0.3502], ["H", 0.5, 0.8333, 0.3502], ["H", 0.5, 0.3333, 0.3502], ["H", 0.6667, 0.6667, 0.3502], ["H", 0.8333, 0.0, 0.3502], ["H", 0.6667, 0.1667, 0.3502], ["H", 0.8333, 0.5, 0.3502], ["H", 0.0, 0.8333, 0.3502], ["H", 0.0, 0.3333, 0.3502], ["Si", 0.9926, 0.5002, 0.001], ["Si", 0.165, 0.8319, 0.9991], ["Si", 1.0, 0.0024, 0.9978], ["Si", 0.1619, 0.3362, 0.9999], ["Si", 0.3356, 0.6669, 0.0019], ["Si", 0.332, 0.1664, 0.0], ["Si", 0.4973, 0.5002, 0.0007], ["Si", 0.6639, 0.8372, 0.9985], ["Si", 0.5031, 0.0073, 0.0007], ["Si", 0.6655, 0.3384, 0.0019], ["Si", 0.8309, 0.6671, 0.9998], ["Si", 0.8325, 0.1713, 0.9976], ["C", 0.1651, 0.6658, 0.0137], ["C", 0.3319, 0.9995, 0.0137], ["C", 0.165, 0.1684, 0.0132], ["C", 0.3307, 0.4989, 0.015], ["C", 0.5, 0.8379, 0.0143], ["C", 0.4972, 0.333, 0.0146], ["C", 0.6656, 0.6704, 0.0134], ["C", 0.8332, 0.0039, 0.0118], ["C", 0.6693, 0.1715, 0.0142], ["C", 0.8304, 0.5033, 0.0155], ["C", 0.9992, 0.8352, 0.0128], ["C", 0.9954, 0.3342, 0.0138], ["Si", 0.1663, 0.6666, 0.0564], ["Si", 0.3328, 0.9996, 0.0563], ["Si", 0.1662, 0.1668, 0.0559], ["Si", 0.3326, 0.4993, 0.0568], ["Si", 0.5003, 0.8343, 0.0565], ["Si", 0.4992, 0.3331, 0.0567], ["Si", 0.6667, 0.6677, 0.056], ["Si", 0.8335, 0.001, 0.0554], ["Si", 0.6678, 0.1674, 0.0565], ["Si", 0.8328, 0.5008, 0.0571], ["Si", 0.9999, 0.834, 0.0558], ["Si", 0.9987, 0.3329, 0.0563], ["C", 0.1667, 0.5, 0.0704], ["C", 0.3333, 0.8333, 0.0704], ["C", 0.1667, 1.0, 0.0704], ["C", 0.3333, 0.3333, 0.0704], ["C", 0.5, 0.6667, 0.0704], ["C", 0.5, 0.1667, 0.0704], ["C", 0.6667, 0.5, 0.0704], ["C", 0.8333, 0.8333, 0.0704], ["C", 0.6667, 1.0, 0.0704], ["C", 0.8333, 0.3333, 0.0704], ["C", 0.0, 0.6667, 0.0704], ["C", 0.0, 0.1667, 0.0704], ["Si", 0.1667, 0.5, 0.1128], ["Si", 0.3333, 0.8333, 0.1128], ["Si", 0.1667, 1.0, 0.1128], ["Si", 0.3333, 0.3333, 0.1128], ["Si", 0.5, 0.6667, 0.1128], ["Si", 0.5, 0.1667, 0.1128], ["Si", 0.6667, 0.5, 0.1128], ["Si", 0.8333, 0.8333, 0.1128], ["Si", 0.6667, 1.0, 0.1128], ["Si", 0.8333, 0.3333, 0.1128], ["Si", 0.0, 0.6667, 0.1128], ["Si", 0.0, 0.1667, 0.1128], ["C", 0.1667, 0.6667, 0.1269], ["C", 0.3333, 0.0, 0.1269], ["C", 0.1667, 0.1667, 0.1269], ["C", 0.3333, 0.5, 0.1269], ["C", 0.5, 0.8333, 0.1269], ["C", 0.5, 0.3333, 0.1269], ["C", 0.6667, 0.6667, 0.1269], ["C", 0.8333, 0.0, 0.1269], ["C", 0.6667, 0.1667, 0.1269], ["C", 0.8333, 0.5, 0.1269], ["C", 0.0, 0.8333, 0.1269], ["C", 0.0, 0.3333, 0.1269], ["Si", 0.1667, 0.6667, 0.1692], ["Si", 0.3333, 0.0, 0.1692], ["Si", 0.1667, 0.1667, 0.1692], ["Si", 0.3333, 0.5, 0.1692], ["Si", 0.5, 0.8333, 0.1692], ["Si", 0.5, 0.3333, 0.1692], ["Si", 0.6667, 0.6667, 0.1692], ["Si", 0.8333, 0.0, 0.1692], ["Si", 0.6667, 0.1667, 0.1692], ["Si", 0.8333, 0.5, 0.1692], ["Si", 0.0, 0.8333, 0.1692], ["Si", 0.0, 0.3333, 0.1692], ["C", 1.0, 0.5, 0.1832], ["C", 0.1667, 0.8333, 0.1832], ["C", 0.0, 0.0, 0.1832], ["C", 0.1667, 0.3333, 0.1832], ["C", 0.3333, 0.6667, 0.1832], ["C", 0.3333, 0.1667, 0.1832], ["C", 0.5, 0.5, 0.1832], ["C", 0.6667, 0.8333, 0.1832], ["C", 0.5, 1.0, 0.1832], ["C", 0.6667, 0.3333, 0.1832], ["C", 0.8333, 0.6667, 0.1832], ["C", 0.8333, 0.1667, 0.1832], ["Si", 1.0, 0.5, 0.2256], ["Si", 0.1667, 0.8333, 0.2256], ["Si", 0.0, 0.0, 0.2256], ["Si", 0.1667, 0.3333, 0.2256], ["Si", 0.3333, 0.6667, 0.2256], ["Si", 0.3333, 0.1667, 0.2256], ["Si", 0.5, 0.5, 0.2256], ["Si", 0.6667, 0.8333, 0.2256], ["Si", 0.5, 1.0, 0.2256], ["Si", 0.6667, 0.3333, 0.2256], ["Si", 0.8333, 0.6667, 0.2256], ["Si", 0.8333, 0.1667, 0.2256], ["C", 0.1667, 0.6667, 0.2397], ["C", 0.3333, 0.0, 0.2397], ["C", 0.1667, 0.1667, 0.2397], ["C", 0.3333, 0.5, 0.2397], ["C", 0.5, 0.8333, 0.2397], ["C", 0.5, 0.3333, 0.2397], ["C", 0.6667, 0.6667, 0.2397], ["C", 0.8333, 0.0, 0.2397], ["C", 0.6667, 0.1667, 0.2397], ["C", 0.8333, 0.5, 0.2397], ["C", 0.0, 0.8333, 0.2397], ["C", 0.0, 0.3333, 0.2397], ["H", 0.1667, 0.6667, 0.2637], ["H", 0.3333, 0.0, 0.2637], ["H", 0.1667, 0.1667, 0.2637], ["H", 0.3333, 0.5, 0.2637], ["H", 0.5, 0.8333, 0.2637], ["H", 0.5, 0.3333, 0.2637], ["H", 0.6667, 0.6667, 0.2637], ["H", 0.8333, 0.0, 0.2637], ["H", 0.6667, 0.1667, 0.2637], ["H", 0.8333, 0.5, 0.2637], ["H", 0.0, 0.8333, 0.2637], ["H", 0.0, 0.3333, 0.2637], ["O", 0.5389, 0.8454, 0.8606], ["O", 0.6816, 0.5065, 0.9134], ["Al", 0.1774, 0.612, 0.7451], ["Al", 0.0069, 0.8562, 0.6684], ["O", 0.5118, 0.1263, 0.7212], ["Al", 0.9301, 0.2802, 0.9246], ["O", 0.4906, 0.4943, 0.9651], ["Y", 0.9315, 0.4739, 0.8749], ["O", 0.1877, 0.7849, 0.7515], ["O", 0.6769, 0.422, 0.7404], ["O", 0.3926, 0.0879, 0.7787], ["Y", 0.5633, 0.7467, 0.6913], ["O", 0.0217, 0.9906, 0.6981], ["O", 0.8447, 0.1648, 0.6519], ["O", 0.0413, 0.4999, 0.772], ["O", 0.6731, 0.3463, 0.9648], ["O", 0.1863, 0.3418, 0.6508], ["O", 0.6733, 0.3376, 0.6531], ["O", 0.7928, 0.0915, 0.8321], ["Al", 0.4378, 0.8061, 0.8271], ["O", 0.9177, 0.9904, 0.7601], ["O", 0.3435, 0.1316, 0.8501], ["O", 0.8059, 0.3431, 0.9193], ["O", 0.3557, 0.672, 0.6517], ["O", 0.5469, 0.3388, 0.8115], ["Al", 0.1421, 0.1731, 0.7126], ["O", 0.8419, 0.3474, 0.7017], ["Al", 0.7039, 0.5972, 0.7495], ["Al", 0.729, 0.3905, 0.8228], ["Y", 0.5123, 0.319, 0.8774], ["O", 0.8757, 0.1652, 0.8908], ["O", 0.5426, 0.1415, 0.9096], ["O", 0.0181, 0.5011, 0.6539], ["Al", 0.7653, 0.9744, 0.7425], ["O", 0.0085, 0.7354, 0.6974], ["O", 0.6086, 0.8032, 0.7442], ["O", 0.9796, 0.6367, 0.9131], ["Al", 0.9006, 0.0607, 0.676], ["Y", 0.8228, 0.3388, 0.752], ["O", 0.6491, 0.8416, 0.9623], ["O", 0.5275, 0.0516, 0.8274], ["Y", 0.1994, 0.4966, 0.8082], ["Y", 0.1975, 0.2073, 0.9348], ["O", 0.5689, 0.5685, 0.7767], ["Al", 0.3417, 0.3382, 0.6653], ["Al", 0.5295, 0.5084, 0.9278], ["O", 0.0911, 0.9213, 0.8107], ["O", 0.4977, 0.4983, 0.6524], ["Al", 0.4335, 0.1412, 0.816], ["Y", 0.946, 0.8239, 0.9265], ["Al", 0.5087, 0.7035, 0.7764], ["Y", 0.6461, 0.7211, 0.8697], ["Y", 0.0301, 0.8661, 0.7381], ["Y", 0.1644, 0.6213, 0.9352], ["Y", 0.4388, 0.2529, 0.744], ["Y", 0.2258, 0.7326, 0.6786], ["Al", 0.9522, 0.2006, 0.8527], ["O", 0.721, 0.0958, 0.7606], ["Y", 0.1018, 0.1129, 0.7923], ["O", 0.6958, 0.6469, 0.7116], ["Al", 0.8177, 0.5024, 0.9391], ["O", 0.0223, 0.2294, 0.6988], ["O", 0.191, 0.1203, 0.7461], ["O", 0.4106, 0.8201, 0.7071], ["O", 0.1564, 0.8584, 0.649], ["O", 0.8779, 0.8396, 0.8811], ["O", 0.0835, 0.4275, 0.9094], ["O", 0.3485, 0.6634, 0.9654], ["O", 0.1658, 0.8232, 0.9622], ["O", 0.0668, 0.1387, 0.8419], ["O", 0.5426, 0.881, 0.7934], ["Al", 0.6581, 0.1989, 0.9428], ["O", 0.0046, 0.0046, 0.9608], ["O", 0.3301, 0.1565, 0.9632], ["O", 0.9731, 0.4995, 0.9646], ["O", 0.3353, 0.1845, 0.6499], ["O", 0.6853, 0.8502, 0.6512], ["O", 0.3285, 0.63, 0.7636], ["O", 0.2462, 0.7218, 0.8233], ["O", 0.3229, 0.3062, 0.7039], ["O", 0.5229, 0.0367, 0.964], ["O", 0.8541, 0.6947, 0.6502], ["O", 0.1613, 0.0045, 0.9086], ["Y", 0.7886, 0.5279, 0.6867], ["O", 0.8834, 0.5592, 0.8311], ["Al", 0.4939, 0.7658, 0.9393], ["Y", 0.3379, 0.9855, 0.9314], ["O", 0.1352, 0.5352, 0.7092], ["O", 0.9831, 0.9944, 0.6475], ["O", 0.4865, 0.9918, 0.6504], ["O", 0.0343, 0.3864, 0.8441], ["O", 0.3854, 0.3558, 0.9103], ["Y", 0.0467, 0.7056, 0.7992], ["Al", 0.0136, 0.3861, 0.6855], ["Al", 0.4771, 0.4702, 0.8123], ["O", 0.3791, 0.8125, 0.919], ["O", 0.83, 0.6535, 0.963], ["O", 0.7513, 0.9954, 0.7024], ["O", 0.2903, 0.348, 0.8003], ["O", 0.4444, 0.6344, 0.8165], ["O", 0.8214, 0.1826, 0.959], ["Al", 0.6814, 0.0849, 0.8018], ["O", 0.7536, 0.281, 0.7979], ["Y", 0.6386, 0.1375, 0.6818], ["O", 0.5427, 0.6701, 0.9139], ["Y", 0.1027, 0.9782, 0.859], ["Y", 0.439, 0.9304, 0.7499], ["Y", 0.6405, 0.0764, 0.8711], ["O", 0.8787, 0.6843, 0.7651], ["O", 0.5505, 0.5091, 0.8504], ["O", 0.1443, 0.335, 0.9635], ["O", 0.7085, 0.3146, 0.8593]]}, "structure_after_r2scan": {"lattice_angstrom": [[9.228, 5.328, 0.0], [-9.228, 5.328, 0.0], [0.0, 0.0, 44.641]], "sites_fractional": [["Si", 0.004, 0.4994, 0.6161], ["Si", 0.1682, 0.8389, 0.6124], ["Si", 0.999, 0.0007, 0.611], ["Si", 0.1696, 0.3354, 0.6141], ["Si", 0.3416, 0.6675, 0.6146], ["Si", 0.3342, 0.1678, 0.6138], ["Si", 0.5023, 0.501, 0.6149], ["Si", 0.6707, 0.8368, 0.6147], ["Si", 0.4979, 0.9971, 0.6141], ["Si", 0.6672, 0.3319, 0.616], ["Si", 0.8364, 0.6697, 0.6135], ["Si", 0.8362, 0.1654, 0.6143], ["C", 0.17, 0.6683, 0.6017], ["C", 0.335, 0.0024, 0.5994], ["C", 0.1673, 0.168, 0.5994], ["C", 0.3362, 0.5001, 0.5998], ["C", 0.5034, 0.834, 0.5998], ["C", 0.5034, 0.335, 0.6005], ["C", 0.6681, 0.6675, 0.6009], ["C", 0.8336, 0.0014, 0.5988], ["C", 0.6686, 0.1665, 0.6012], ["C", 0.8361, 0.5002, 0.6018], ["C", 0.0006, 0.8343, 0.5984], ["C", 0.0018, 0.334, 0.6009], ["Si", 0.1672, 0.6666, 0.5582], ["Si", 0.3337, 0.0007, 0.5574], ["Si", 0.1669, 0.1673, 0.5573], ["Si", 0.334, 0.4999, 0.5577], ["Si", 0.5007, 0.8333, 0.5578], ["Si", 0.5009, 0.3338, 0.558], ["Si", 0.6663, 0.6664, 0.558], ["Si", 0.8326, 0.0002, 0.5571], ["Si", 0.667, 0.1666, 0.5582], ["Si", 0.8337, 0.4996, 0.5584], ["Si", 0.9999, 0.8332, 0.5568], ["Si", 0.0002, 0.3334, 0.558], ["C", 0.1667, 0.5, 0.5435], ["C", 0.3333, 0.8333, 0.5435], ["C", 0.1667, 1.0, 0.5435], ["C", 0.3333, 0.3333, 0.5435], ["C", 0.5, 0.6667, 0.5435], ["C", 0.5, 0.1667, 0.5435], ["C", 0.6667, 0.5, 0.5435], ["C", 0.8333, 0.8333, 0.5435], ["C", 0.6667, 1.0, 0.5435], ["C", 0.8333, 0.3333, 0.5435], ["C", 0.0, 0.6667, 0.5435], ["C", 0.0, 0.1667, 0.5435], ["Si", 0.1667, 0.5, 0.5011], ["Si", 0.3333, 0.8333, 0.5011], ["Si", 0.1667, 1.0, 0.5011], ["Si", 0.3333, 0.3333, 0.5011], ["Si", 0.5, 0.6667, 0.5011], ["Si", 0.5, 0.1667, 0.5011], ["Si", 0.6667, 0.5, 0.5011], ["Si", 0.8333, 0.8333, 0.5011], ["Si", 0.6667, 1.0, 0.5011], ["Si", 0.8333, 0.3333, 0.5011], ["Si", 0.0, 0.6667, 0.5011], ["Si", 0.0, 0.1667, 0.5011], ["C", 0.1667, 0.6667, 0.4869], ["C", 0.3333, 0.0, 0.4869], ["C", 0.1667, 0.1667, 0.4869], ["C", 0.3333, 0.5, 0.4869], ["C", 0.5, 0.8333, 0.4869], ["C", 0.5, 0.3333, 0.4869], ["C", 0.6667, 0.6667, 0.4869], ["C", 0.8333, 0.0, 0.4869], ["C", 0.6667, 0.1667, 0.4869], ["C", 0.8333, 0.5, 0.4869], ["C", 0.0, 0.8333, 0.4869], ["C", 0.0, 0.3333, 0.4869], ["Si", 0.1667, 0.6667, 0.4447], ["Si", 0.3333, 0.0, 0.4447], ["Si", 0.1667, 0.1667, 0.4447], ["Si", 0.3333, 0.5, 0.4447], ["Si", 0.5, 0.8333, 0.4447], ["Si", 0.5, 0.3333, 0.4447], ["Si", 0.6667, 0.6667, 0.4447], ["Si", 0.8333, 0.0, 0.4447], ["Si", 0.6667, 0.1667, 0.4447], ["Si", 0.8333, 0.5, 0.4447], ["Si", 0.0, 0.8333, 0.4447], ["Si", 0.0, 0.3333, 0.4447], ["C", 1.0, 0.5, 0.4307], ["C", 0.1667, 0.8333, 0.4307], ["C", 0.0, 0.0, 0.4307], ["C", 0.1667, 0.3333, 0.4307], ["C", 0.3333, 0.6667, 0.4307], ["C", 0.3333, 0.1667, 0.4307], ["C", 0.5, 0.5, 0.4307], ["C", 0.6667, 0.8333, 0.4307], ["C", 0.5, 1.0, 0.4307], ["C", 0.6667, 0.3333, 0.4307], ["C", 0.8333, 0.6667, 0.4307], ["C", 0.8333, 0.1667, 0.4307], ["Si", 1.0, 0.5, 0.3883], ["Si", 0.1667, 0.8333, 0.3883], ["Si", 0.0, 0.0, 0.3883], ["Si", 0.1667, 0.3333, 0.3883], ["Si", 0.3333, 0.6667, 0.3883], ["Si", 0.3333, 0.1667, 0.3883], ["Si", 0.5, 0.5, 0.3883], ["Si", 0.6667, 0.8333, 0.3883], ["Si", 0.5, 1.0, 0.3883], ["Si", 0.6667, 0.3333, 0.3883], ["Si", 0.8333, 0.6667, 0.3883], ["Si", 0.8333, 0.1667, 0.3883], ["C", 0.1667, 0.6667, 0.3741], ["C", 0.3333, 0.0, 0.3741], ["C", 0.1667, 0.1667, 0.3741], ["C", 0.3333, 0.5, 0.3741], ["C", 0.5, 0.8333, 0.3741], ["C", 0.5, 0.3333, 0.3741], ["C", 0.6667, 0.6667, 0.3741], ["C", 0.8333, 0.0, 0.3741], ["C", 0.6667, 0.1667, 0.3741], ["C", 0.8333, 0.5, 0.3741], ["C", 0.0, 0.8333, 0.3741], ["C", 0.0, 0.3333, 0.3741], ["H", 0.1667, 0.6667, 0.3502], ["H", 0.3333, 0.0, 0.3502], ["H", 0.1667, 0.1667, 0.3502], ["H", 0.3333, 0.5, 0.3502], ["H", 0.5, 0.8333, 0.3502], ["H", 0.5, 0.3333, 0.3502], ["H", 0.6667, 0.6667, 0.3502], ["H", 0.8333, 0.0, 0.3502], ["H", 0.6667, 0.1667, 0.3502], ["H", 0.8333, 0.5, 0.3502], ["H", 0.0, 0.8333, 0.3502], ["H", 0.0, 0.3333, 0.3502], ["Si", 0.9922, 0.4967, 0.0007], ["Si", 0.1635, 0.8279, 0.9989], ["Si", 0.9988, 0.9988, 0.9977], ["Si", 0.1613, 0.3327, 0.9997], ["Si", 0.3344, 0.6634, 0.0018], ["Si", 0.3313, 0.1634, 0.9999], ["Si", 0.496, 0.4964, 0.0005], ["Si", 0.6622, 0.8332, 0.9982], ["Si", 0.5021, 0.0037, 0.001], ["Si", 0.6647, 0.3347, 0.0017], ["Si", 0.8295, 0.6627, 0.9996], ["Si", 0.8316, 0.1672, 0.9979], ["C", 0.1643, 0.6628, 0.0135], ["C", 0.3307, 0.9963, 0.0136], ["C", 0.1644, 0.1654, 0.0131], ["C", 0.3301, 0.4961, 0.0148], ["C", 0.499, 0.8346, 0.0142], ["C", 0.4969, 0.3303, 0.0144], ["C", 0.6646, 0.6669, 0.013], ["C", 0.8318, 0.0001, 0.0117], ["C", 0.6684, 0.1685, 0.0143], ["C", 0.8298, 0.4998, 0.0152], ["C", 0.9979, 0.8316, 0.0126], ["C", 0.9951, 0.3313, 0.0137], ["Si", 0.1661, 0.666, 0.0562], ["Si", 0.3325, 0.9989, 0.0562], ["Si", 0.1662, 0.1663, 0.0558], ["Si", 0.3325, 0.4987, 0.0566], ["Si", 0.5001, 0.8337, 0.0564], ["Si", 0.4992, 0.3326, 0.0565], ["Si", 0.6665, 0.6671, 0.0558], ["Si", 0.8332, 0.0002, 0.0553], ["Si", 0.6677, 0.1671, 0.0565], ["Si", 0.8326, 0.5001, 0.0569], ["Si", 0.9996, 0.8332, 0.0557], ["Si", 0.9986, 0.3324, 0.0562], ["C", 0.1667, 0.5, 0.0704], ["C", 0.3333, 0.8333, 0.0704], ["C", 0.1667, 1.0, 0.0704], ["C", 0.3333, 0.3333, 0.0704], ["C", 0.5, 0.6667, 0.0704], ["C", 0.5, 0.1667, 0.0704], ["C", 0.6667, 0.5, 0.0704], ["C", 0.8333, 0.8333, 0.0704], ["C", 0.6667, 1.0, 0.0704], ["C", 0.8333, 0.3333, 0.0704], ["C", 0.0, 0.6667, 0.0704], ["C", 0.0, 0.1667, 0.0704], ["Si", 0.1667, 0.5, 0.1128], ["Si", 0.3333, 0.8333, 0.1128], ["Si", 0.1667, 1.0, 0.1128], ["Si", 0.3333, 0.3333, 0.1128], ["Si", 0.5, 0.6667, 0.1128], ["Si", 0.5, 0.1667, 0.1128], ["Si", 0.6667, 0.5, 0.1128], ["Si", 0.8333, 0.8333, 0.1128], ["Si", 0.6667, 1.0, 0.1128], ["Si", 0.8333, 0.3333, 0.1128], ["Si", 0.0, 0.6667, 0.1128], ["Si", 0.0, 0.1667, 0.1128], ["C", 0.1667, 0.6667, 0.1269], ["C", 0.3333, 0.0, 0.1269], ["C", 0.1667, 0.1667, 0.1269], ["C", 0.3333, 0.5, 0.1269], ["C", 0.5, 0.8333, 0.1269], ["C", 0.5, 0.3333, 0.1269], ["C", 0.6667, 0.6667, 0.1269], ["C", 0.8333, 0.0, 0.1269], ["C", 0.6667, 0.1667, 0.1269], ["C", 0.8333, 0.5, 0.1269], ["C", 0.0, 0.8333, 0.1269], ["C", 0.0, 0.3333, 0.1269], ["Si", 0.1667, 0.6667, 0.1692], ["Si", 0.3333, 0.0, 0.1692], ["Si", 0.1667, 0.1667, 0.1692], ["Si", 0.3333, 0.5, 0.1692], ["Si", 0.5, 0.8333, 0.1692], ["Si", 0.5, 0.3333, 0.1692], ["Si", 0.6667, 0.6667, 0.1692], ["Si", 0.8333, 0.0, 0.1692], ["Si", 0.6667, 0.1667, 0.1692], ["Si", 0.8333, 0.5, 0.1692], ["Si", 0.0, 0.8333, 0.1692], ["Si", 0.0, 0.3333, 0.1692], ["C", 1.0, 0.5, 0.1832], ["C", 0.1667, 0.8333, 0.1832], ["C", 0.0, 0.0, 0.1832], ["C", 0.1667, 0.3333, 0.1832], ["C", 0.3333, 0.6667, 0.1832], ["C", 0.3333, 0.1667, 0.1832], ["C", 0.5, 0.5, 0.1832], ["C", 0.6667, 0.8333, 0.1832], ["C", 0.5, 1.0, 0.1832], ["C", 0.6667, 0.3333, 0.1832], ["C", 0.8333, 0.6667, 0.1832], ["C", 0.8333, 0.1667, 0.1832], ["Si", 1.0, 0.5, 0.2256], ["Si", 0.1667, 0.8333, 0.2256], ["Si", 0.0, 0.0, 0.2256], ["Si", 0.1667, 0.3333, 0.2256], ["Si", 0.3333, 0.6667, 0.2256], ["Si", 0.3333, 0.1667, 0.2256], ["Si", 0.5, 0.5, 0.2256], ["Si", 0.6667, 0.8333, 0.2256], ["Si", 0.5, 1.0, 0.2256], ["Si", 0.6667, 0.3333, 0.2256], ["Si", 0.8333, 0.6667, 0.2256], ["Si", 0.8333, 0.1667, 0.2256], ["C", 0.1667, 0.6667, 0.2397], ["C", 0.3333, 0.0, 0.2397], ["C", 0.1667, 0.1667, 0.2397], ["C", 0.3333, 0.5, 0.2397], ["C", 0.5, 0.8333, 0.2397], ["C", 0.5, 0.3333, 0.2397], ["C", 0.6667, 0.6667, 0.2397], ["C", 0.8333, 0.0, 0.2397], ["C", 0.6667, 0.1667, 0.2397], ["C", 0.8333, 0.5, 0.2397], ["C", 0.0, 0.8333, 0.2397], ["C", 0.0, 0.3333, 0.2397], ["H", 0.1667, 0.6667, 0.2637], ["H", 0.3333, 0.0, 0.2637], ["H", 0.1667, 0.1667, 0.2637], ["H", 0.3333, 0.5, 0.2637], ["H", 0.5, 0.8333, 0.2637], ["H", 0.5, 0.3333, 0.2637], ["H", 0.6667, 0.6667, 0.2637], ["H", 0.8333, 0.0, 0.2637], ["H", 0.6667, 0.1667, 0.2637], ["H", 0.8333, 0.5, 0.2637], ["H", 0.0, 0.8333, 0.2637], ["H", 0.0, 0.3333, 0.2637], ["O", 0.5383, 0.8176, 0.8597], ["O", 0.6797, 0.495, 0.9129], ["Al", 0.1737, 0.584, 0.7443], ["Al", 0.0061, 0.8436, 0.6684], ["O", 0.5146, 0.1118, 0.7227], ["Al", 0.9262, 0.2667, 0.9246], ["O", 0.4873, 0.4866, 0.9648], ["Y", 0.9278, 0.4539, 0.8742], ["O", 0.1855, 0.7579, 0.751], ["O", 0.6773, 0.4024, 0.7397], ["O", 0.3797, 0.0617, 0.7791], ["Y", 0.5638, 0.73, 0.6902], ["O", 0.0207, 0.9709, 0.6983], ["O", 0.8465, 0.1589, 0.652], ["O", 0.0367, 0.4694, 0.7707], ["O", 0.6729, 0.3401, 0.9644], ["O", 0.1807, 0.3409, 0.6513], ["O", 0.6716, 0.3287, 0.6531], ["O", 0.787, 0.0668, 0.833], ["Al", 0.4331, 0.7723, 0.8268], ["O", 0.9174, 0.9692, 0.7602], ["O", 0.3421, 0.1105, 0.8502], ["O", 0.8053, 0.3333, 0.9191], ["O", 0.3553, 0.6671, 0.651], ["O", 0.5435, 0.3128, 0.81], ["Al", 0.1404, 0.1538, 0.7123], ["O", 0.8461, 0.3315, 0.7011], ["Al", 0.7045, 0.577, 0.7488], ["Al", 0.7248, 0.3641, 0.8222], ["Y", 0.5098, 0.2983, 0.8776], ["O", 0.8719, 0.1475, 0.8916], ["O", 0.5437, 0.1298, 0.9096], ["O", 0.0134, 0.493, 0.6536], ["Al", 0.763, 0.9496, 0.7427], ["O", 0.0118, 0.7209, 0.6969], ["O", 0.6064, 0.7778, 0.7439], ["O", 0.9789, 0.6249, 0.9123], ["Al", 0.8942, 0.0445, 0.6756], ["Y", 0.8149, 0.3098, 0.7511], ["O", 0.6466, 0.8356, 0.9618], ["O", 0.5238, 0.027, 0.8269], ["Y", 0.1934, 0.4668, 0.8076], ["Y", 0.1952, 0.1996, 0.9344], ["O", 0.5665, 0.5429, 0.7759], ["Al", 0.3363, 0.3334, 0.666], ["Al", 0.5271, 0.4946, 0.9279], ["O", 0.0871, 0.8937, 0.8115], ["O", 0.4919, 0.4934, 0.6526], ["Al", 0.4293, 0.1158, 0.8161], ["Y", 0.9514, 0.8172, 0.9275], ["Al", 0.5038, 0.6758, 0.7755], ["Y", 0.648, 0.6968, 0.8704], ["Y", 0.0317, 0.8456, 0.7379], ["Y", 0.1623, 0.6093, 0.9342], ["Y", 0.4369, 0.2367, 0.7456], ["Y", 0.2257, 0.721, 0.6789], ["Al", 0.9473, 0.1767, 0.8532], ["O", 0.7144, 0.0669, 0.7611], ["Y", 0.1026, 0.0864, 0.7923], ["O", 0.7004, 0.6306, 0.711], ["Al", 0.8184, 0.4942, 0.9389], ["O", 0.0205, 0.2096, 0.6983], ["O", 0.1901, 0.0992, 0.7454], ["O", 0.4161, 0.8094, 0.7066], ["O", 0.1573, 0.8503, 0.6492], ["O", 0.8784, 0.8243, 0.8821], ["O", 0.0804, 0.4124, 0.909], ["O", 0.3457, 0.6583, 0.9652], ["O", 0.1625, 0.8162, 0.9618], ["O", 0.0624, 0.1158, 0.8417], ["O", 0.5375, 0.8519, 0.7934], ["Al", 0.6578, 0.1909, 0.943], ["O", 0.0039, 0.9995, 0.9607], ["O", 0.3288, 0.1515, 0.9631], ["O", 0.973, 0.4946, 0.9642], ["O", 0.33, 0.1817, 0.6498], ["O", 0.6873, 0.8498, 0.6512], ["O", 0.3236, 0.5988, 0.7627], ["O", 0.2413, 0.6907, 0.8229], ["O", 0.32, 0.2936, 0.7043], ["O", 0.5219, 0.0317, 0.9643], ["O", 0.8527, 0.6858, 0.6505], ["O", 0.1626, 0.9963, 0.9086], ["Y", 0.7965, 0.5129, 0.6862], ["O", 0.8791, 0.5335, 0.83], ["Al", 0.4916, 0.754, 0.939], ["Y", 0.3383, 0.9779, 0.9321], ["O", 0.1395, 0.5176, 0.7075], ["O", 0.9829, 0.9856, 0.6478], ["O", 0.4863, 0.9892, 0.6501], ["O", 0.0277, 0.3613, 0.8438], ["O", 0.385, 0.3426, 0.9097], ["Y", 0.0441, 0.6799, 0.7985], ["Al", 0.017, 0.3685, 0.6833], ["Al", 0.4754, 0.4451, 0.8116], ["O", 0.3804, 0.8053, 0.9183], ["O", 0.8287, 0.6461, 0.9626], ["O", 0.7505, 0.9781, 0.703], ["O", 0.2885, 0.3209, 0.7995], ["O", 0.4382, 0.6039, 0.8156], ["O", 0.8196, 0.1752, 0.9592], ["Al", 0.6774, 0.0582, 0.8021], ["O", 0.75, 0.2544, 0.7975], ["Y", 0.6374, 0.124, 0.6821], ["O", 0.5375, 0.655, 0.9139], ["Y", 0.1005, 0.9571, 0.8594], ["Y", 0.4383, 0.9108, 0.7499], ["Y", 0.6319, 0.0487, 0.871], ["O", 0.879, 0.6639, 0.7647], ["O", 0.5534, 0.4867, 0.8493], ["O", 0.1443, 0.3289, 0.9632], ["O", 0.7038, 0.2904, 0.859]]}, "definitions": "The barrier for holes is the channel's valence edge less the insulator's, and that for electrons is the insulator's conduction edge less the channel's. By our own rule, the glass's valence edge passes over one filled level for every 20 anions, which in oxides usually puts it 0.2 to 0.7 eV under the highest, and with nitrogen can put it further. Its conduction edge passes over up to as many empty levels that are spread over fewer than ten atoms.", "run_times": ["r²SCAN and HSE06 on the channel's crystal (8 atoms): 8 s on 16 vCPUs (Intel Xeon).", "melt, quench and vibrations of the glass with PET-MAD, 6 runs (110 atoms): 1,494 to 2,301 s each on 4 vCPUs (AMD EPYC).", "r²SCAN relaxation of the glass in the DFT code, 6 runs (110 atoms): 90 to 662 s each on 16 vCPUs (AMD EPYC, Intel Xeon).", "levels of the glass in the DFT code, once with HSE06 and twice with dielectric-dependent PBE0, 6 runs (110 atoms): 173 to 328 s each on 16 vCPUs (AMD EPYC, Intel Xeon).", "melt and quench of the insulator on the channel with PET-MAD, 10 runs (280 atoms): 1,130 to 1,272 s each on 16 vCPUs (AMD EPYC).", "r²SCAN relaxation of the stack in the DFT code, 10 runs (376 atoms): 143 to 517 s each on 16 vCPUs (AMD EPYC, Intel Xeon)."]}